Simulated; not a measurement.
{"formula": "Ba2Au", "space_group": "C2/m", "property": "orbital make-up of the electronic states", "method": {"name": "r²SCAN+rVV10, with Löwdin's projections of the states", "program": "our DFT code", "known_error": "In our tests on 61 crystals, our DFT code and VASP agreed within 0.05 eV on a centre and 1 point on a share nine times in ten, but another choice of orbitals often changes a share by 10 to 60% of itself, and typically moves a centre by 0.1 eV, or by 0.3 for an early metal's d and 0.7 for a metal's p."}, "notes": ["Our DFT code projects the states on free atoms' orbitals, made orthogonal by Löwdin's method, and our own script averages over energy, so counts and shares are approximate.", "A shell's centre is the mean energy of the middle 80% of its filled states, over all its element's atoms, and its marks are the means around their 10% and 90% points. Its count includes its share of the bonds, so a formally empty shell has one too.", "Energies are from the Fermi level, and states are counted down to −12 eV, or −17 for Ba 5p. A shell may have gaps between its marks, so its centre is a mean and needn't be a level. Weight in a distant band can pull a mark far out, and the centre too.", "Densities of states are of both spins, and are converged to about 5%, except beside narrow peaks and in dips. Those at the Fermi level are averaged over about 0.1 eV, so beside a steep edge they take in its tail.", "The rest of the states lies in shells that aren't named, such as most elements' outer s, or in no orbital, as between the atoms. Most metals' empty p shells aren't projected on, so their neighbours' counts and shares take in part of that weight.", "The empty d shell of Ba is projected on for the shares, and not for the counts.", "The d shell of Ba is wide enough to take in part of the neighbours' states, so its weight at the Fermi level can be too high.", "These states are calculated without spin–orbit coupling, which would split Au 5d and Ba 5p."], "caution": "The crystal's structure or ground state is in some doubt; see the notes after the results.", "structure": {"cell": {"a": 15.868, "b": 4.303, "c": 8.073, "beta": 110.25}, "sites": [["Ba", "4i", 0.0241, 0, 0.25], ["Ba", "4i", 0.2794, 0, 0.2464], ["Au", "4i", 0.386, 0, 0.9569]], "relaxed_in": "r²SCAN+rVV10", "starting_structure": "a calculated one from the Alexandria database"}, "values": {"filled_shells": {"Ba 5p": {"electrons_per_atom": 6.0, "centre_eV": -14.42, "lower_mark_eV": -14.7, "upper_mark_eV": -14.2}, "Au 5d": {"electrons_per_atom": 9.8, "centre_eV": -4.7, "lower_mark_eV": -5.0, "upper_mark_eV": -4.5}}, "states_at_the_fermi_level_per_eV_per_atom": 0.76, "mean_states_per_eV_per_atom_in_ranges_from_the_fermi_level": {"−1.5 to 0 eV": 0.64, "−0.3 to 0 eV": 0.84, "0 to 0.3 eV": 1.0, "0 to 1.5 eV": 1.18}, "shares_at_the_fermi_level_percent": {"Ba 5d": 77, "Au 5d": 1, "the rest": 22}, "states_at_the_fermi_level_per_eV_per_atom_of_its_element": {"Ba 5d": 0.88, "Au 5d": 0.026}}, "ground_state": {"method": "r²SCAN+rVV10", "program": "our DFT code", "energy_above_hull_meV_per_atom": null, "magnetic_order": "antiferromagnetic"}, "notes_on_the_results": {"notes": ["Within 1.5 eV of the Fermi level the density of states, per eV and atom and averaged over about 0.1 eV, is highest (1.61) at +1.00 eV. Within 1.5 eV of the Fermi level it is lowest (0.17) at the lower end of that range.", "The remaining notes are on the crystal's structure and ground state.", "The spin density's absolute value adds up to 0.71 μB per formula unit, and the moments within atomic spheres, without their signs, to 0.06. Before it's relaxed, this state lies 4.3 meV per atom below the one without spin, and 4.1 on a finer k-mesh. DFT often gives a metal weak moments that the real one lacks, so this one's may not be real.", "A further run with spin–orbit coupling ended with markedly other moments than the ground state's, which may or may not be the coupling's doing.", "The energy above the hull has no value, since the competing phases weren't searched for spins that no one atom holds, which could lower them too."]}, "run_times": {"this_property": ["Our DFT code, r²SCAN+rVV10 single point with density of states, 4 runs (12 atoms, 120 k-points, 675-point k-mesh for the density of states, spin-polarised): 7.0 to 11 min each on 16 vCPUs (Intel Xeon), summing to 36 min.", "Of these, the runs added for the analysis of the shells (methods run: r²SCAN+rVV10) used 4.7 vCPU-hours.", "Of these, the runs added for the analysis of the Fermi level (methods run: r²SCAN+rVV10) used 4.8 vCPU-hours.", "A calculation may also rest on runs that weren't added for it."]}}